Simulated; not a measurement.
{"formula": "YGe", "space_group": "Cmcm", "property": "shifts of the vibrations at Γ with pressure", "method": {"name": "harmonic modes at Γ, from force constants by perturbation theory in r²SCAN, in cells with 2% less and more volume, with the shape and atoms relaxed", "program": "The DFT code, with our own scripts for the modes and their slopes", "known_error": "In our only test on a metal, Sb, the slope was nearly twice the measured one, while in 14 insulators without moments, half of 62 measured slopes, all under 10 cm⁻¹ per GPa, were met within 0.4."}, "notes": ["A Grüneisen parameter is −d ln ν/d ln V, and a slope is that times the frequency over the bulk modulus, both at zero pressure and 0 K.", "In our tests, two codes' Grüneisen parameters differed by up to 0.15 for lines above 170 cm⁻¹, and mostly by up to 0.4 for those from 90 to 150, and none under 90 was compared. For a line near 90 cm⁻¹ that pressure softens fast, they were −5.9 and −4.4.", "The k-points can move a metal's low modes far: in our tests a denser mesh raised one by half in one metal, and made a large imaginary one real in another."], "caution": "Some of these results are doubtful; see the notes after them.", "values": {"highest_mode_slope_cm-1_per_GPa": 3.8, "highest_mode_gruneisen_parameter": 1.53, "least_gruneisen_parameter_of_modes_from_50_cm-1": 1.4, "modes": [{"frequency_cm-1": 111, "symmetry": "B1g", "allowed_in": "Raman", "gruneisen_parameter": 1.4, "slope_cm-1_per_GPa": 1.9, "kinetic_energy_and_motion": "Ge 58%, Y 42%"}, {"frequency_cm-1": 131, "symmetry": "B3g", "allowed_in": "Raman", "gruneisen_parameter": 1.6, "slope_cm-1_per_GPa": 2.5, "kinetic_energy_and_motion": "Y 61%, Ge 39%"}, {"frequency_cm-1": 144, "symmetry": "Ag", "allowed_in": "Raman", "gruneisen_parameter": 1.4, "slope_cm-1_per_GPa": 2.4, "kinetic_energy_and_motion": "Y 64%, Ge 36%"}, {"frequency_cm-1": 163, "symmetry": "B2u", "allowed_in": "infrared", "gruneisen_parameter": 1.9, "slope_cm-1_per_GPa": 3.6, "kinetic_energy_and_motion": "Ge 55%, Y 45%"}, {"frequency_cm-1": 178, "symmetry": "B1u", "allowed_in": "infrared", "gruneisen_parameter": 1.51, "slope_cm-1_per_GPa": 3.2, "kinetic_energy_and_motion": "Ge 55%, Y 45%"}, {"frequency_cm-1": 194, "symmetry": "B3g", "allowed_in": "Raman", "gruneisen_parameter": 2.12, "slope_cm-1_per_GPa": 4.9, "kinetic_energy_and_motion": "Ge 61%, Y 39%; stretches Ge–Ge"}, {"frequency_cm-1": 207, "symmetry": "B1g", "allowed_in": "Raman", "gruneisen_parameter": 1.49, "slope_cm-1_per_GPa": 3.7, "kinetic_energy_and_motion": "Y 58%, Ge 42%"}, {"frequency_cm-1": 208, "symmetry": "Ag", "allowed_in": "Raman", "gruneisen_parameter": 1.97, "slope_cm-1_per_GPa": 4.8, "kinetic_energy_and_motion": "Ge 64%, Y 36%; stretches Ge–Ge"}, {"frequency_cm-1": 208, "symmetry": "B3u", "allowed_in": "infrared", "gruneisen_parameter": 1.53, "slope_cm-1_per_GPa": 3.8, "kinetic_energy_and_motion": "Ge 55%, Y 45%"}], "bulk_modulus_GPa": 84, "percent_change_of_axes_for_1_percent_of_volume": {"a": 0.27, "b": 0.35, "c": 0.38}}, "structure": {"cell": {"a": 4.286, "b": 10.728, "c": 3.955}, "sites": [["Y", "4c", 0, 0.1384, 0.25], ["Ge", "4c", 0, 0.4152, 0.25]], "relaxed_in": "r²SCAN", "starting_structure": "a calculated one from the Materials Project"}, "ground_state": {"method": "r²SCAN", "program": "dft", "energy_above_hull_meV_per_atom": 0, "magnetic_order": "none"}, "notes_on_the_results": {"notes": ["If it's really a metal, free electrons largely hide the infrared lines.", "A separate calculation of its harmonic spectrum, by frozen waves, found no imaginary mode at its own wavevectors."]}, "run_times": {"this_property": ["r²SCAN relaxation in a fixed cell, 6 runs (4 atoms, 2,304 k-points): from 10 s (1 step) to 27 s (3 steps) on 16 vCPUs, summing to 1.7 min.", "r²SCAN DFPT Γ-point phonons with their ground state, 3 runs (4 atoms, 2,304 k-points): 3.0 to 4.0 min each on 16 vCPUs (AMD EPYC), summing to 10 min.", "Together these used 3.2 vCPU-hours."]}}